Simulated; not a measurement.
{"molecule": "ZrI4", "what": "How zirconium tetraiodide ionises, takes up an electron and breaks into ions, in the gas", "formula": "I4Zr", "about": "Each species is calculated as one molecule in vacuum, in its lowest form found. Molecules are chosen to fill series, and some have never been made.", "series": ["The ions of MI4, in the gas", "The ions of ZrX4, in the gas", "The ions of ZrCl₄₋ₙIₙ, in the gas", "The ions of ZrIₙ, in the gas", "Ions by the loss of I from MI4, in the gas", "Ions by the loss of X from ZrX4, in the gas", "Ions by the loss of I from ZrIₙ, in the gas"], "method": {"program": "PySCF 2.15.1, with density fitting. Our own code converges most of its orbitals, by direct minimisation, moves the atoms, and does some of its sums in a faster order.", "structures": "Relaxed in ωB97X-D3(BJ) and def2-TZVP (def2-SVP on C and H past 12 atoms), with core potentials beyond Kr, and with diffuse s and p functions for an anion. Differences of its forces gave the harmonic vibrations. Hirshfeld's charges and spins rest on spherical, spin-restricted Hartree–Fock atoms in their ground configurations, with fractional fillings.", "search": "A neutral's shapes, conformers and spins were searched with the learned potential OrbMol-v2, and then with DFT. Each ion was relaxed in its likely spins, first in def2-SVP, from the neutral's structure, from forms that the potential proposed and, with up to 8 atoms, from stretched and bent ones. It's the lowest form that any start reached, even if its bonds changed. Other isomers weren't searched for, and may lie lower.", "energies": "Differences of single points on those structures, with all electrons and scalar relativity (X2C), in x2c-TZVPPall with diffuse s, p and d functions (on H, x2c-TZVPall with a diffuse s). Each electronic state is the lowest found in ωB97X-D3(BJ), and the other methods start from it. Open shells are unrestricted, and so is a singlet where that was found to lower it. The main method is ωB97M-V, whose VV10 term is added after convergence, and B2GP-PLYP is a double hybrid. Each species has the spin that is lowest in ωB97M-V, unless all three other functionals put another lower. PBE0, and r²SCAN more so, tend to spread a hole or an extra electron too widely, which makes such ions too stable. An anion counts only if it holds its electron, in ωB97M-V and at its own structure, since the energy of one that doesn't depends on the basis.", "CCSD(T)": "On BHandHLYP's determinant of the same state, in x2c-QZVPPall with diffuse s to f functions (on H, x2c-TZVPPall with diffuse s and p). The empty orbitals are cut to the natural ones with fillings over about 10⁻⁴, and MP2 adds the rest. The valence is correlated, with the outer core of groups 1 to 12 and the filled d shell of groups 13 and 14. It isn't extrapolated to a complete basis.", "shared_terms": "Every method's value includes the same spin–orbit shift, from two-component X2C with Boettger's screening, in a split-valence basis, with 30% exact and 70% non-collinear Slater exchange, whose spin part is scaled where a transition metal's spin would otherwise change. In tests that scaling itself lowered a state by up to 0.14 eV (2% of an ionisation energy), and which states had it isn't recorded. The shift can also miss much of a degenerate level's lowering, which matters most in small radicals of heavy metals. Adiabatic values and thresholds are for 0 K, with the same unscaled zero-point energies. Vertical ones have none. An affinity is positive where the anion lies below the neutral.", "neutrals_whose_search_was_refined_in_PBE0-D3(BJ)_in_dft": ["ZrI4", "ZrI3"]}, "checks_against_measurements": ["On 24 measured vertical ionisation energies of transition metals' compounds (d⁰ and d¹⁰ halides and oxides, metallocenes and two carbonyls), ωB97M-V is off by a mean of 0.22 eV (2.3%), which passes the limit of 5% that was set beforehand, as do its trends. Its mean signed error is -0.7%, and its largest is 0.64 eV. Its differences between related molecules are 32% off, and 27 of the 30 that are clearly not zero have the right sign. The other methods' mean errors are PBE0-D3(BJ) 3.5% on 24, r²SCAN-D4 4.2% on 24, B2GP-PLYP-D3(BJ) 4.2% on 24, CCSD(T) 1.6% on 16.", "On 23 measured adiabatic ionisation energies of transition metals' compounds (small oxides, carbonyls, Cp compounds and three monofluorides), ωB97M-V is off by a mean of 0.22 eV (2.9%), which passes the limit of 5% that was set beforehand, as do its trends. It had no case like this one, so this counts as unchecked.", "On 36 measured adiabatic electron affinities of transition metals' compounds (mostly oxides and carbonyls, with only two halides), ωB97M-V is off by a mean of 0.20 eV (9.8%), which passes the limit of 12% that was set beforehand, as do its trends. It had no case like this one, so this counts as unchecked.", "On 14 measured vertical detachment energies (two thirds of them of metal halides' closed-shell anions), ωB97M-V is off by a mean of 0.13 eV (2.7%), but that is too few to judge. It gave no value for 1 more. Its mean signed error is -2.0%, and its largest is 0.22 eV. Its differences between related molecules are 17% off, and 5 of the 5 that are clearly not zero have the right sign. The other methods' mean errors are PBE0-D3(BJ) 11.1% on 14, r²SCAN-D4 15.0% on 14, B2GP-PLYP-D3(BJ) 5.4% on 14, CCSD(T) 1.2% on 14.", "On 16 measured thresholds of dissociative ionisation (of halomethanes, three hydrides and three carbonyls), ωB97M-V is off by a mean of 0.25 eV (2.1%), which passes the limit of 3% that was set beforehand, as do its trends. It had no case like this one, so this counts as unchecked.", "Vertical affinities and the other thresholds have no check of their own."], "check_of_the_search": "120 of these molecules, of up to 25 atoms, were drawn at random and calculated again from other starts, with twice the search. Of 63 main-group ones, 59 kept their ionisation energies and adiabatic affinity within 0.05 eV (about 0.5% of an ionisation energy), and in 1 a value changed by over 0.2 eV or only one search found the ion. Of 57 with a transition metal, 54 kept their ionisation energies and adiabatic affinity within 0.05 eV (about 0.5% of an ionisation energy), and in none a value changed by over 0.2 eV or only one search found the ion.", "check_in_a_second_code": "Psi4 1.11 repeated ωB97M-V's single points for 56 small molecules drawn at random, from its own first guess and with no search for the electronic state. Of 99 adiabatic ionisation energies and affinities, 88 agree within 0.02 eV (about 0.2% of an ionisation energy, or 1% of an affinity), and 9 differ by over 0.1 eV. In 8 of those Psi4's total energies are the higher, as they would be if it stopped in a higher state. The median difference is 0.3 meV. ", "doubts": ["ωB97X-D3(BJ)'s bonds from iodine to heavy atoms are often 1 to 2% shorter than PBE0-D3(BJ)'s, and probably too short and stiff. We estimate that this lowers every method's vertical affinity and detachment energy by about 0.05 eV for each iodine, and by up to 0.3 eV (10 to 17%) in SnI4.", "Some of these results are doubtful; see the notes after them."], "ionisation": {"vertical_ionisation_energy": {"eV": {"ωB97M-V": 9.55, "PBE0-D3(BJ)": 9.17, "r²SCAN-D4": 8.96, "B2GP-PLYP-D3(BJ)": 9.31, "CCSD(T)": 9.42}, "agreement": "They agree on its sign, and span 0.59 eV (6% of ωB97M-V's).", "of_which_eV": {"spin–orbit": -0.26}}, "adiabatic_ionisation_energy": {"eV": {"ωB97M-V": 9.3, "PBE0-D3(BJ)": 9.14, "r²SCAN-D4": 9.14, "B2GP-PLYP-D3(BJ)": 9.21, "CCSD(T)": 9.3}, "agreement": "They agree on its sign, and span 0.16 eV (2% of ωB97M-V's).", "of_which_eV": {"zero-point": 0.0, "spin–orbit": -0.09}}, "the_ion's_relaxation_from_the_neutral's_structure_in_ωB97M-V_eV": -0.42, "the_orbital_that_is_emptied_in_ωB97M-V": {"percent_on": {"I 5p": 100}, "rms_radius_Å": 2.8, "without_that_electron_it_is_a": "doublet"}}, "attachment": {"vertical_electron_affinity": {"eV": {"ωB97M-V": 1.86, "PBE0-D3(BJ)": 1.69, "r²SCAN-D4": 1.55, "B2GP-PLYP-D3(BJ)": 1.47, "CCSD(T)": 1.57}, "agreement": "They agree on its sign, and span 0.39 eV (21% of ωB97M-V's).", "of_which_eV": {"spin–orbit": -0.03}}, "adiabatic_electron_affinity": {"eV": {"ωB97M-V": 2.31, "PBE0-D3(BJ)": 2.1, "r²SCAN-D4": 2.01, "B2GP-PLYP-D3(BJ)": 1.89, "CCSD(T)": 2.05}, "agreement": "They agree on its sign, and span 0.42 eV (18% of ωB97M-V's).", "of_which_eV": {"zero-point": 0.01, "spin–orbit": -0.03}}, "anion's_vertical_detachment_energy": {"eV": {"ωB97M-V": 2.38, "PBE0-D3(BJ)": 2.16, "r²SCAN-D4": 2.01, "B2GP-PLYP-D3(BJ)": 1.95, "CCSD(T)": 2.05}, "agreement": "They agree on its sign, and span 0.43 eV (18% of ωB97M-V's).", "of_which_eV": {"spin–orbit": -0.04}}, "the_ion's_relaxation_from_the_neutral's_structure_in_ωB97M-V_eV": -0.43, "the_extra_electron's_orbital_in_the_relaxed_anion_in_ωB97M-V": {"percent_on": {"Zr 4d": 71, "I 5p": 21, "beyond the free atoms' filled and partly filled shells": 8}, "rms_radius_Å": 1.9, "without_that_electron_it_is_a": "singlet"}}, "breaking": {"a_threshold_is": "The least energy that an electron has to bring, for two parts at rest in their lowest forms. An ion can appear later than that, since no barrier or rate of breaking is calculated, and attachment happens only at the molecule's resonances, which aren't calculated either. A negative threshold means that the step gives out energy. To break a bond into neutrals or an ion pair, an electron usually has to excite the molecule first, which can take several eV more than the energy given. Only the breaks that are listed were calculated, and another, such as one within a ligand or the loss of H2 or HX, may need less.", "breaks": [{"parts": [{"species": "ZrI3", "name": "zirconium triiodide", "spins": {"ZrI3": "doublet", "ZrI3⁺": "singlet", "ZrI3⁻": "triplet"}, "in_ωB97M-V_eV": {"adiabatic ionisation energy": 7.55, "adiabatic electron affinity": 1.91}}, {"species": "I", "name": "iodine atom", "spins": {"I": "doublet", "I⁺": "triplet", "I⁻": "singlet"}, "in_ωB97M-V_eV": {"adiabatic ionisation energy": 10.32, "adiabatic electron affinity": 2.92}}], "thresholds": [{"bond dissociation energy at 0 K": "ZrI4 → ZrI3 + I", "eV": {"ωB97M-V": 3.21, "PBE0-D3(BJ)": 3.42, "r²SCAN-D4": 3.41, "B2GP-PLYP-D3(BJ)": 3.64, "CCSD(T)": 3.36}, "agreement": "They agree on its sign, and span 0.43 eV (13% of ωB97M-V's).", "of_which_eV": {"zero-point": -0.03, "spin–orbit": -0.28}}, {"dissociative ionisation": "e⁻ + ZrI4 → ZrI3⁺ + I + 2 e⁻", "eV": {"ωB97M-V": 10.76, "PBE0-D3(BJ)": 10.77, "r²SCAN-D4": 10.75, "B2GP-PLYP-D3(BJ)": 10.87, "CCSD(T)": 10.74}, "agreement": "They agree on its sign, and span 0.13 eV (1% of ωB97M-V's).", "of_which_eV": {"zero-point": -0.02, "spin–orbit": -0.31}, "dissociation_energy_of_ZrI4⁺_into_these_in_ωB97M-V_eV": 1.46}, {"dissociative ionisation": "e⁻ + ZrI4 → ZrI3 + I⁺ + 2 e⁻", "eV": {"ωB97M-V": 13.53, "PBE0-D3(BJ)": 13.78, "r²SCAN-D4": 13.79, "B2GP-PLYP-D3(BJ)": 13.91, "CCSD(T)": 13.62}, "agreement": "They agree on its sign, and span 0.38 eV (3% of ωB97M-V's).", "of_which_eV": {"zero-point": -0.03, "spin–orbit": -0.49}, "dissociation_energy_of_ZrI4⁺_into_these_in_ωB97M-V_eV": 4.23}, {"dissociative attachment": "e⁻ + ZrI4 → ZrI3⁻ + I", "eV": {"ωB97M-V": 1.29, "PBE0-D3(BJ)": 1.59, "r²SCAN-D4": 1.62, "B2GP-PLYP-D3(BJ)": 1.97, "CCSD(T)": 1.6}, "agreement": "They agree on its sign, and span 0.68 eV (53% of ωB97M-V's).", "of_which_eV": {"zero-point": -0.04, "spin–orbit": -0.26}, "dissociation_energy_of_ZrI4⁻_into_these_in_ωB97M-V_eV": 3.6}, {"dissociative attachment": "e⁻ + ZrI4 → ZrI3 + I⁻", "eV": {"ωB97M-V": 0.28, "PBE0-D3(BJ)": 0.45, "r²SCAN-D4": 0.41, "B2GP-PLYP-D3(BJ)": 0.72, "CCSD(T)": 0.43}, "agreement": "They agree on its sign, and span 0.44 eV (157% of ωB97M-V's).", "of_which_eV": {"zero-point": -0.03, "spin–orbit": 0.03}, "dissociation_energy_of_ZrI4⁻_into_these_in_ωB97M-V_eV": 2.59}, {"ion pair": "e⁻ + ZrI4 → ZrI3⁺ + I⁻ + e⁻", "eV": {"ωB97M-V": 7.83, "PBE0-D3(BJ)": 7.8, "r²SCAN-D4": 7.75, "B2GP-PLYP-D3(BJ)": 7.95, "CCSD(T)": 7.8}, "agreement": "They agree on its sign, and span 0.20 eV (3% of ωB97M-V's).", "of_which_eV": {"zero-point": -0.02, "spin–orbit": 0.0}}]}], "notes": ["In ωB97M-V the lowest dissociative ionisation here is e⁻ + ZrI4 → ZrI3⁺ + I + 2 e⁻, at 10.76 eV. It's the lowest in the other methods too.", "In ωB97M-V the lowest dissociative attachment here is e⁻ + ZrI4 → ZrI3 + I⁻, at 0.28 eV. It's the lowest in the other methods too."]}, "structures": [{"species": "ZrI4", "spin": "singlet", "in_ωB97X-D3(BJ)": {"parts": [{"part": "Zr", "count": 1, "Hirshfeld_charge_e": 0.34}, {"part": "I", "count": 4, "distances_Å": {"Zr–I": 2.636}, "Hirshfeld_charge_e": -0.09}], "angles_degrees": {"I–Zr–I": [109, 110]}, "zero_point_energy_eV": 0.08, "harmonic_wavenumbers_cm⁻¹": "44 44 53 54 55 179 288 288 288", "atoms_Å": "Zr 0.000 0.000 0.000; I 0.629 -2.556 0.141; I 0.108 0.794 -2.511; I 1.701 1.406 1.440; I -2.441 0.360 0.928"}}, {"species": "ZrI4⁺", "spin": "doublet", "⟨S²⟩_in_ωB97M-V": 0.76, "starts_relaxed": {"by the learned potential": 20, "by DFT": 8}, "in_ωB97X-D3(BJ)": {"parts": [{"part": "Zr", "count": 1, "Hirshfeld_charge_e": 0.45, "Hirshfeld_spin": -0.01}, {"part": "I", "count": 2, "distances_Å": {"Zr–I": 2.591}, "Hirshfeld_charge_e": 0.06, "Hirshfeld_spin": 0.01}, {"part": "I", "count": 2, "distances_Å": {"Zr–I": 2.702}, "Hirshfeld_charge_e": 0.21, "Hirshfeld_spin": 0.5}], "angles_degrees": {"I–Zr–I": [73, 115, 116]}, "zero_point_energy_eV": 0.078, "harmonic_wavenumbers_cm⁻¹": "33 36 44 45 93 184 198 311 322", "atoms_Å": "Zr 0.000 0.000 0.000; I 0.517 -2.538 0.035; I -0.740 1.002 -2.398; I 1.627 1.494 1.354; I -2.616 0.645 0.208"}}, {"species": "ZrI4⁻", "spin": "doublet", "⟨S²⟩_in_ωB97M-V": 0.75, "starts_relaxed": {"by the learned potential": 20, "by DFT": 8}, "in_ωB97X-D3(BJ)": {"parts": [{"part": "Zr", "count": 1, "Hirshfeld_charge_e": 0.19, "Hirshfeld_spin": 0.8}, {"part": "I", "count": 4, "distances_Å": {"Zr–I": 2.734}, "Hirshfeld_charge_e": -0.3, "Hirshfeld_spin": 0.05}], "angles_degrees": {"I–Zr–I": [105, 106, 117]}, "zero_point_energy_eV": 0.065, "harmonic_wavenumbers_cm⁻¹": "23 33 41 46 48 150 224 245 246", "atoms_Å": "Zr 0.000 0.000 0.000; I 0.623 -2.662 -0.014; I 0.169 0.810 -2.606; I 1.642 1.672 1.408; I -2.443 0.191 1.213"}}], "notes_on_the_results": {"doubts": ["The spin–orbit shift, which is only rough for a transition metal's ions, is 0.49 eV for e⁻ + ZrI4 → ZrI3 + I⁺ + 2 e⁻ (and over 0.3 eV for 1 more threshold).", "The singlet of ZrI3⁻ lies too close to its triplet to be sure of its spin."]}, "run_times": ["ωB97X-D3(BJ) relaxations of a neutral species, with its vibrations, and its single points in four functionals and with spin–orbit coupling, and its ions at that structure, its Hartree–Fock orbitals and its dipole in small fields, in PySCF, 2 runs (4 to 5 atoms): 1,162 to 1,467 s each on 8 vCPUs (AMD EPYC).", "CCSD(T) in a quadruple-zeta basis, in PySCF, 12 runs (4 to 5 atoms): 161 to 3,802 s each on 16 vCPUs (AMD EPYC, Intel Xeon).", "search over the ions' shapes, conformers and spins, with the learned potential OrbMol-v2, 2 runs (4 to 5 atoms): 19 to 21 s each on 4 vCPUs (AMD EPYC).", "ωB97X-D3(BJ) relaxations of a cation, with its vibrations, and its single points in four functionals and with spin–orbit coupling, in PySCF, 2 runs (4 to 5 atoms): 756 to 1,211 s each on 8 vCPUs (AMD EPYC).", "ωB97X-D3(BJ) relaxations of an anion, with its vibrations, and its single points in four functionals and with spin–orbit coupling, in PySCF, 2 runs (4 to 5 atoms): 1,089 to 1,509 s each on 8 vCPUs (AMD EPYC, Intel Xeon).", "ωB97X-D3(BJ) relaxations of a neutral species, with its vibrations, and its single points in four functionals and with spin–orbit coupling, and its ions at that structure, its Hartree–Fock orbitals and its dipole in small fields, in PySCF (1 atoms): 43 s on 4 vCPUs (AMD EPYC).", "CCSD(T) in a quadruple-zeta basis, in PySCF, 3 runs (1 atoms): 11 to 45 s each on 4 vCPUs (AMD EPYC).", "ωB97X-D3(BJ) relaxations of a cation, with its vibrations, and its single points in four functionals and with spin–orbit coupling, in PySCF (1 atoms): 61 s on 4 vCPUs (AMD EPYC).", "ωB97X-D3(BJ) relaxations of an anion, with its vibrations, and its single points in four functionals and with spin–orbit coupling, in PySCF (1 atoms): 39 s on 4 vCPUs (AMD EPYC)."]}